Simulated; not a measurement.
{"formula": "Cs2TiO(P2O7)", "space_group": "P2_12_12_1", "property": "effective masses", "method": {"name": "r²SCAN without spin–orbit coupling or phonons, as the bare bands' conductivity masses, averaged over each edge's carriers at 300 K", "program": "The DFT code and BoltzTraP2 26.3.1"}, "notes": ["A carrier's mass is the harmonic mean over directions.", "The distance to the next band is the least at one k-point, among the states within 0.1 eV of the edge.", "A density-of-states mass gives the effective density of states at 300 K, and can lie under the conductivity mass where a band isn't parabolic.", "Values are capped at 50 mₑ. A heavier mass is only rough, and the interpolation's noise can make it far too light.", "The remaining notes are on the crystal's structure and ground state.", "In a wide-gap oxide of Ti, V, Nb, Ta, Mo or W, the gap in r²SCAN is typically 0 to 15% below the measured edge of absorption, by our tests."], "caution": "Some of these results are doubtful; see the notes after them.", "values": {"electron_mass_mₑ": 12, "electron_masses_by_direction_mₑ": {"along b": 7.6, "along a": 9.5, "along c": "over 50"}, "electron_density_of_states_mass_mₑ": 8.1, "effective_density_of_conduction_states_at_300_K_per_cm3": 5.8e+20, "conduction_bottom_at": "Γ", "distance_to_the_next_conduction_band_eV": 0.0, "hole_mass_mₑ": 20, "hole_masses_by_direction_mₑ": {"along b": 18, "along c": 20, "along a": 23}, "hole_density_of_states_mass_mₑ": 13, "effective_density_of_valence_states_at_300_K_per_cm3": 1.2e+21, "valence_top_at": "Γ", "distance_to_the_next_valence_band_eV": 0.0}, "structure": {"cell": {"a": 7.249, "b": 9.374, "c": 13.756}, "sites": [["Cs", "4a", 0.2252, 0.113, 0.4167], ["Cs", "4a", 0.2309, 0.6574, 0.5989], ["Ti", "4a", 0.2479, 0.7526, 0.1991], ["P", "4a", 0.0192, 0.5284, 0.3436], ["P", "4a", 0.0798, 0.4967, 0.8386], ["O", "4a", 0.0267, 0.4219, 0.9297], ["O", "4a", 0.0262, 0.1335, 0.6844], ["O", "4a", 0.0449, 0.0581, 0.0558], ["O", "4a", 0.0601, 0.6648, 0.2852], ["O", "4a", 0.0833, 0.4012, 0.7476], ["O", "4a", 0.1078, 0.9326, 0.2175], ["O", "4a", 0.1919, 0.6954, 0.0897], ["O", "4a", 0.2113, 0.4404, 0.3467]], "relaxed_in": "r²SCAN", "starting_structure": "a measured one from the Crystallography Open Database"}, "ground_state": {"method": "r²SCAN", "program": "dft", "energy_above_hull_meV_per_atom": 5, "magnetic_order": "none"}, "notes_on_the_results": {"notes": ["Electrons, whose edge lies at Γ: 7.61 mₑ along b, 9.54 along a and 68 along c, with a harmonic mean of 12.0. Their density-of-states mass, with all bands and valleys, is 8.14 mₑ. At the edge's own wavevector, the next band lies 0.03 eV higher. Among the states within 0.1 eV of the edge, that vertical distance falls to zero."], "on_the_method": {"known_error": "We have no test on bands as narrow as its electrons' and holes', whose masses depend strongly on the functional, and whose real carriers often hop as small polarons."}}, "run_times": {"this_property": ["r²SCAN single point with band energies, 4 runs (52 atoms, 12 k-points): from 15 s (bands at 20 k-points) to 5.7 min (bands at 320 k-points) on 16 vCPUs, summing to 12 min.", "BoltzTraP2, band interpolation and Boltzmann transport (52 atoms, 16 bands, 76 irreducible k-points): 3 s on 4 vCPUs (AMD EPYC).", "Together these used 3.2 vCPU-hours."]}}